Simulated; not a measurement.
{"title": "an adsorbed AlF₂ taking F from the terrace, and leaving as AlF₃, on Al(111) with 4 F on the cell's terrace", "sort": "a metal adatom's uptake of a ligand, and its desorption", "process": "chemical etching, by neutral molecules or atoms in a vacuum, with no ions, light or solvent", "equation": "*AlF₂ + *F → AlF₃(g)", "notation": "A star marks an atom or group that is bound to the metal, and (g) one molecule in the gas. The adatom is written with every ligand that touches it, whether or not that also touches the terrace.", "surface": "Al(111), with one Al adatom as *AlF₂, and 4 further F on the terrace in each cell (3.6 per nm²). A learned potential relaxed 240 arrangements, and DFT 3 of the lowest that have just those ligands on the adatom, a further F near it and a whole terrace. The lowest that kept those ligands and the terrace in DFT began the search for paths. But the energies count from a form that r²SCAN+rVV10 puts about 0.40 eV lower. It came from a later check, which compared the minima that DFT had already met with any new ones that a learned potential proposed and DFT relaxed, with the further F at any distance. Another may be lower still.", "series": [{"series": "A metal's adatom takes a ligand from the terrace and desorbs (the element that it takes: F; the atoms of that element that it already has: 2; its other ligands, which are O atoms: 0; the atoms of that element on the cell's terrace: 4)", "what_changes": "the metal and its face", "here": "Al on Al(111)"}, {"series": "A metal's adatom takes a ligand from the terrace and desorbs (the metal and its face: Al on Al(111); the atoms of that element that it already has: 2; its other ligands, which are O atoms: 0; the atoms of that element on the cell's terrace: 4)", "what_changes": "the element that it takes", "here": "F"}, {"series": "A metal's adatom takes a ligand from the terrace and desorbs (the metal and its face: Al on Al(111); the element that it takes: F; its other ligands, which are O atoms: 0; the atoms of that element on the cell's terrace: 4)", "what_changes": "the atoms of that element that it already has", "here": 2}, {"series": "A metal's adatom takes a ligand from the terrace and desorbs (the metal and its face: Al on Al(111); the element that it takes: F; the atoms of that element that it already has: 2; its other ligands, which are O atoms: 0)", "what_changes": "the atoms of that element on the cell's terrace", "here": 4}], "method": {"slab": "The slab was cut from the bulk crystal, with 4 atomic layers. The lowest 2 are held at the bulk's places. For this record DFT relaxed all but the 32 held atoms of the slab's 71 (Al₆₅F₆), in a periodic cell of 11.28 by 11.28 Å at 120° (1.10 nm²) that is 25 Å high.", "dft": "Plane-wave PAW DFT, with a cutoff of 570 eV (around which the plane waves fade out), a 3×3 mesh of k-points centred on Γ, Gaussian smearing of 0.2 eV and a dipole correction. Each gas is one molecule in a box, at the same cutoff. Structures were converged on r²SCAN+rVV10's own forces, to 0.03 eV/Å unless a doubt says otherwise, by our optimiser, in which a learned potential only chooses the next point. Each energy is then a single point with a search for lower electronic states, magnetic ones included. The values in rev-vdW-DF2 and RPBE are such single points on r²SCAN+rVV10's structures, and not those methods' own minima or saddles. RPBE has no dispersion term, so can put a state that dispersion binds, as it does a large adsorbed molecule, far too high.", "search": "Paths were searched with the potential PET-MAD (PET-MAD-S 1.6, learned from r²SCAN without spin), with D3(BJ) added. From 2 choices of reacting atoms it relaxed 388 poses with the bonds half made, tried to climb from 25 of them to saddles, and drove the bonds from 40 other starts, and found 40 paths, repeats included. The choices were of these sorts: with F pulled along the terrace; with F pulled off the terrace. 6 of the lowest paths were then tried in DFT. The record gives the lowest, preferring those without side reactions. Each saddle has a negative curvature in DFT, and was followed down on both sides. A lower path, or another reaction altogether, may exist. Beside those counts, a second search from 52 new starts, with another learned potential, offered DFT four further paths. The path that is given came from it.", "zero_point_terms": "They are harmonic, from the vibrations of 8 atoms at and around the reacting bonds, with all the others held.", "warnings": "The optimiser's points go through the program's interface for dynamics, which can warn of a trajectory's energy whenever the search jumps to an unrelated structure. A real change of electronic state at a given structure shows against its single point, and is then listed as a doubt."}, "known_errors": ["This sort of step hasn't been checked against measurements. In a related check of 14 measured bonds of H, O, Cl and I atoms to metals, r²SCAN+rVV10 overbound by a mean 12% (28% in the four with a halogen), where RPBE erred by 5%.", "In 25 such steps whose site and path were searched again, from other seeds and harder, the barrier moved by a mean 0.09 eV (16%). It fell by 0.1 to 0.2 eV in four, and rose by 0.1 to 0.5 eV in six. ", "Energies are electronic ones, extrapolated to no smearing, with no zero-point, thermal or entropy terms and no spin–orbit coupling. They hold for this slab and coverage, and the slab's size wasn't varied for this case.", "The adatom stands for one that a step edge, an ion or earlier etching has supplied, and the cost of making it isn't included. Real metals often etch through a thicker reacted layer, or as dimers and trimers, which weren't calculated."], "doubts": ["Some of these results are doubtful; see the notes after them."], "reacting_bonds": {"mechanism_searched": "The adatom binds one more F, which may also stay bound to the terrace. The path ends at the adsorbed AlF₃, if that has a minimum, and the desorption is then given only as an energy.", "bonds_to_form": ["Al65–F68"], "bonds_free_to_break_or_stay": ["Al63–F68"]}, "outcome": "One saddle was found on the path. The step's largest rise is from the surface before the step to the products apart. The terrace also rebuilds, with Al63 moving by over 1.1 Å, and the path's values include that. The barrier counts from before a move of 4.0 Å to the path's start, whose own saddle wasn't located. At the path's end the new ligand is on 1 terrace atom.", "values": [{"quantity": "barrier, on a path with further reactions", "definition": "The energy of the saddle less that of the surface before the step. The path itself starts 0.53 eV above the latter, and no barrier between those two was calculated.", "eV": {"r²SCAN+rVV10": 0.6, "rev-vdW-DF2": 0.37, "RPBE": 0.36}, "agreement": "The slab's 2 methods with dispersion span 0.23 eV, or 38% of r²SCAN+rVV10's value.", "zero_point_term_to_add_eV": {"r²SCAN+rVV10": -0.01}}, {"quantity": "reverse barrier, on a path with further reactions", "definition": "The energy of the saddle less that of the path's end.", "eV": {"r²SCAN+rVV10": 0.44, "rev-vdW-DF2": 0.4, "RPBE": 0.36}, "agreement": "The slab's 2 methods with dispersion span 0.04 eV, or 9% of r²SCAN+rVV10's value.", "zero_point_term_to_add_eV": {"r²SCAN+rVV10": -0.02}}, {"quantity": "largest rise", "definition": "Each method's own largest rise from one state to a later one, between the reactants and the products, among the states that it calculated. In r²SCAN+rVV10 it's from the surface before the step to the products apart.", "eV": {"r²SCAN+rVV10": 0.86, "rev-vdW-DF2": 0.8, "RPBE": 0.36}, "agreement": "The slab's 2 methods with dispersion span 0.06 eV, or 7% of r²SCAN+rVV10's value.", "zero_point_term_to_add_eV": {"r²SCAN+rVV10": 0.0}}, {"quantity": "reaction energy", "definition": "The energy of the products apart less that of the surface before the step. It's negative where the step releases energy. The surface after is the lowest of 7 relaxed forms.", "eV": {"r²SCAN+rVV10": 0.86, "rev-vdW-DF2": 0.77, "RPBE": 0.19}, "agreement": "The slab's 2 methods with dispersion agree on the sign, and span 0.09 eV, or 10% of r²SCAN+rVV10's value. RPBE, without dispersion, has the same sign as r²SCAN+rVV10.", "zero_point_term_to_add_eV": {"r²SCAN+rVV10": 0.0}}, {"quantity": "reaction energy before anything leaves", "definition": "The energy of the path's end less that of the surface before the step. The path's end may not be the adsorbed product's lowest form.", "eV": {"r²SCAN+rVV10": 0.15, "rev-vdW-DF2": -0.03, "RPBE": 0.0}, "agreement": "The slab's 2 methods with dispersion lie on both sides of zero, and span 0.18 eV, or 120% of r²SCAN+rVV10's value.", "zero_point_term_to_add_eV": {"r²SCAN+rVV10": 0.0}}, {"quantity": "desorption energy of what leaves", "definition": "The energy of the products apart less that of the path's end. It includes the surface's relaxation afterwards, and no barrier to it was searched for. The path's end may not be the adsorbed product's lowest form.", "eV": {"r²SCAN+rVV10": 0.71, "rev-vdW-DF2": 0.8, "RPBE": 0.19}, "agreement": "The slab's 2 methods with dispersion agree on the sign, and span 0.09 eV, or 13% of r²SCAN+rVV10's value. RPBE, without dispersion, has the same sign as r²SCAN+rVV10.", "zero_point_term_to_add_eV": {"r²SCAN+rVV10": -0.01}}, {"quantity": "reaction energy to the lowest adsorbed product found", "definition": "The energy of the lowest adsorbed product found, less that of the surface before the step. It came from a later check, which compared the minima that DFT had already met with any new ones that a learned potential proposed and DFT relaxed. No path to it is given. In it the adatom is on 3 terrace atoms, and has F at 1.64 Å (clear of the terrace), F at 1.78 Å (on 1 terrace atom) and F at 1.78 Å (on 1 terrace atom).", "eV": {"r²SCAN+rVV10": -0.78, "rev-vdW-DF2": -0.66, "RPBE": -0.6}, "agreement": "The slab's 2 methods with dispersion agree on the sign, and span 0.12 eV, or 15% of r²SCAN+rVV10's value. RPBE, without dispersion, has the same sign as r²SCAN+rVV10."}, {"quantity": "desorption energy from the lowest adsorbed product found", "definition": "The energy of the products apart less that of this adsorbed product. No barrier to it was searched for.", "eV": {"r²SCAN+rVV10": 1.64, "rev-vdW-DF2": 1.43, "RPBE": 0.79}, "agreement": "The slab's 2 methods with dispersion agree on the sign, and span 0.21 eV, or 13% of r²SCAN+rVV10's value. RPBE, without dispersion, has the same sign as r²SCAN+rVV10."}], "notes": ["In the surface after the step the other adsorbed F atoms are in the lowest arrangement that was relaxed for this record, so the energies to the gas include their rearranging."], "states": {"about": "All of these are r²SCAN+rVV10's, unless a key names another method. An atom's number is its place in the cell, and a bonded neighbour is any atom within about 1.3 times the sum of the covalent radii, which at a saddle can be a mere contact. Energies count from the surface before the step, with any arriving gas far away. An imaginary wavenumber is from DFT's curvature along a direction that the optimiser's model gave, so its size is a lower limit. Bader's charges are left out where their basins were doubtful, and on a slab with covalent bonds between like atoms, where their signs can mislead. Löwdin's are on another scale, and are too positive by the electrons that their orbitals miss, as their mean shows. Where a molecule has no bound empty level, its LUMO is a state of its box. The dipole is the whole cell's, and is positive where its positive end is on top.", "in_order": [{"state": "the surface before the step", "is": "a minimum", "energy_eV": 0.0, "lengths_Å": {"Al65–F68": 5.02, "Al63–F68": 4.03}, "bonded_neighbours_Å": {"Al63": "9 Al at 2.72 to 2.83", "Al65": "F66 1.64, F67 1.78, Al57 2.60, Al56 2.70, Al53 2.85", "F68": "Al50 1.83, Al62 1.89"}, "loewdin_charges_e": {"Al63": 0.06, "Al65": 1.08, "F68": -0.46, "mean of all atoms": 0.05}, "work_function_eV": 5.07, "dipole_e_Å": -0.59}, {"state": "the path's start", "is": "a minimum", "energy_eV": 0.53, "lengths_Å": {"Al65–F68": 3.61, "Al63–F68": 1.67}, "other_bonds_since_the_reactants": "Al51–F69, Al52–Al65, Al56–F66, Al61–F71 and Al63–F70 formed, and Al35–Al63, Al46–Al63, Al47–Al63, Al49–F71, Al50–F68, Al53–F67, Al55–F69, Al57–Al65 and 1 more parted"}, {"state": "the saddle", "is": "a saddle", "energy_eV": 0.6, "lengths_Å": {"Al65–F68": 2.76, "Al63–F68": 1.7}, "angles_deg": {"Al63–F68–Al65": 105}, "imaginary_wavenumber_per_cm": 103, "bonded_neighbours_Å": {"Al63": "F68 1.70, F70 1.84, Al52 2.80, Al51 2.80, Al64 2.90, Al62 3.07", "Al65": "F67 1.64, F66 1.79, Al52 2.54, Al56 2.89, Al53 2.99", "F68": "Al63 1.70"}, "loewdin_charges_e": {"Al63": 0.89, "Al65": 1.14, "F68": -0.52, "mean of all atoms": 0.05}, "work_function_eV": 4.97, "dipole_e_Å": -0.53, "other_bonds_since_the_reactants": "Al51–F69, Al52–Al65, Al56–F66, Al61–F71 and Al63–F70 formed, and Al35–Al63, Al46–Al63, Al47–Al63, Al49–F71, Al50–F68, Al53–F67, Al55–F69, Al57–Al65 and 1 more parted"}, {"state": "the path's end", "is": "a minimum", "energy_eV": 0.15, "lengths_Å": {"Al65–F68": 1.81, "Al63–F68": 1.89}, "bonded_neighbours_Å": {"Al63": "F70 1.81, F68 1.89, Al51 2.75, Al52 2.82, Al64 2.87, Al62 2.99, Al65 3.02, Al58 3.08", "Al65": "F67 1.64, F66 1.78, F68 1.81, Al52 2.54, Al63 3.02, Al56 3.05", "F68": "Al65 1.81, Al63 1.89"}, "loewdin_charges_e": {"Al63": 0.74, "Al65": 1.3, "F68": -0.47, "mean of all atoms": 0.05}, "work_function_eV": 4.71, "dipole_e_Å": -0.36, "other_bonds_since_the_reactants": "Al51–F69, Al52–Al65, Al56–F66, Al61–F71, Al63–Al65 and Al63–F70 formed, and Al35–Al63, Al46–Al63, Al47–Al63, Al49–F71, Al50–F68, Al53–Al65, Al53–F67, Al55–F69 and 2 more parted"}, {"state": "the surface after the step", "is": "a minimum", "bonded_neighbours_Å": {"Al63": "F69 1.89, 9 Al at 2.73 to 2.97"}, "loewdin_charges_e": {"Al63": 0.37, "mean of all atoms": 0.05}, "work_function_eV": 4.2, "dipole_e_Å": -0.03}, {"state": "the leaving gas", "is": "a molecule of AlF₃", "lengths_Å": {"Al65–F68": 1.63}, "bonded_neighbours_Å": {"Al65": "F68 1.63, F66 1.63, F67 1.63", "F68": "Al65 1.63"}, "bader_charges_e": {"Al65": 2.6, "F68": -0.87}, "loewdin_charges_e": {"Al65": 1.8, "F68": -0.54, "mean of all atoms": 0.05}, "homo_lumo_gap_eV": {"r²SCAN+rVV10": 8.18}}]}, "structures": {"about": "Positions in Å of the reacting groups and the atoms that hold them, with the vacuum along +z. The minima and saddles are r²SCAN+rVV10's. The slab is periodic in its plane, so two bonded atoms may be printed a cell apart.", "the path's start": "Al52 1.37 3.91 12.90; Al53 2.87 6.55 12.98; Al56 4.33 4.00 13.05; Al63 -0.06 1.53 13.97; Al65 2.53 4.91 15.05; F66 4.10 4.04 14.93; F67 2.22 5.16 16.64; F68 0.34 2.08 15.50", "the saddle": "Al52 1.41 3.97 12.78; Al53 2.87 6.54 13.01; Al56 4.30 4.03 13.10; Al63 0.19 1.78 14.04; Al65 2.28 4.50 15.11; F66 3.97 3.94 15.01; F67 1.94 4.93 16.66; F68 0.76 2.24 15.57", "the path's end": "Al52 1.44 4.09 12.79; Al53 2.89 6.55 12.93; Al56 4.25 4.01 13.21; Al63 0.23 1.76 13.82; Al65 1.99 3.76 15.25; F66 3.76 3.62 15.09; F67 1.69 4.60 16.63; F68 1.08 2.20 15.46"}, "notes_on_the_results": {"doubts": ["The path's start lies 0.53 eV above the surface before the step. No path up to it was converged, so a higher saddle may lie there.", "By the path's start, Al61–F71 formed too. The equation doesn't show that, and the energies include it.", "By the path's end, Al49–F71 parted too. The equation doesn't show that, and the energies include it."]}, "run_times": ["search for an adatom's site with the learned potential PET-MAD and D3(BJ), 2 runs (71 atoms): 516 to 895 s each on 16 vCPUs (AMD EPYC).", "r²SCAN+rVV10 relaxation, with the learned potential PET-MAD choosing the steps, 16 runs (67 to 71 atoms): 49 to 189 s each on 16 vCPUs (AMD EPYC, AMD EPYC 9755, Intel Xeon, Intel Xeon 6975P-C).", "r²SCAN+rVV10 single point, with a search for lower electronic states, 19 runs (67 to 71 atoms): 116 to 358 s each on 16 vCPUs (AMD EPYC, AMD EPYC 9755, Intel Xeon, Intel Xeon Platinum 8488C).", "r²SCAN+rVV10 relaxations of a molecule in the DFT code, from several shapes and spins (4 atoms): 71 s on 8 vCPUs (AMD EPYC).", "starts for a second search with the learned potential PET-MAD and D3(BJ), 2 runs (71 atoms): 279 to 441 s each on 8 vCPUs (AMD EPYC).", "searches for saddles and their ends with a learned potential, and not DFT, 2 runs (71 atoms): 19 to 60 s each on one shared H100.", "single points on a second search's paths with the learned potential PET-MAD and D3(BJ), 2 runs (71 atoms): 87 to 101 s each on 4 vCPUs (AMD EPYC).", "search for the step's paths with the learned potential PET-MAD and D3(BJ), 2 runs (71 atoms): 527 to 1,681 s each on 16 vCPUs (AMD EPYC, Intel Xeon).", "r²SCAN+rVV10 search for saddles and their ends in the DFT code, with the learned potential PET-MAD choosing the steps (71 atoms): 1,035 s on 16 vCPUs (AMD EPYC).", "relaxations with the learned potential PET-MAD and D3(BJ) (67 atoms): 696 s on 8 vCPUs (AMD EPYC).", "r²SCAN+rVV10 relaxation of a molecule in the DFT code, with the learned potential PET-MAD choosing the steps, 2 runs (4 atoms): 28 to 66 s each on 8 vCPUs (AMD EPYC, Intel Xeon).", "r²SCAN+rVV10 single point of a molecule in the DFT code, with a search for lower electronic states, 2 runs (4 atoms): 24 to 88 s each on 8 vCPUs (AMD EPYC, Intel Xeon).", "rev-vdW-DF2 single point of a molecule in the DFT code, with a search for lower electronic states (4 atoms): 53 s on 8 vCPUs (Intel Xeon).", "RPBE single point of a molecule in the DFT code, with a search for lower electronic states (4 atoms): 32 s on 8 vCPUs (Intel Xeon).", "rev-vdW-DF2 single point, with a search for lower electronic states, 2 runs (71 atoms): 181 to 221 s each on 16 vCPUs (AMD EPYC 9755).", "RPBE single point, with a search for lower electronic states, 2 runs (71 atoms): 136 to 156 s each on 16 vCPUs (AMD EPYC 9755).", "rev-vdW-DF2 single points on 3 structures in the DFT code, with a search for lower electronic states (71 atoms): 605 s on 16 vCPUs (AMD EPYC 9755).", "RPBE single points on 3 structures in the DFT code, with a search for lower electronic states (71 atoms): 409 s on 16 vCPUs (AMD EPYC 9755).", "r²SCAN+rVV10 force constants by finite differences in the DFT code, 4 runs (67 to 71 atoms): 538 to 1,953 s each on 16 vCPUs (AMD EPYC 9755, Intel Xeon, Intel Xeon Platinum 8488C).", "r²SCAN+rVV10 force constants by finite differences in the DFT code (4 atoms): 303 s on 8 vCPUs (Intel Xeon)."]}